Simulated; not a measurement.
{"formula": "LaScMgZn", "space_group": "P4mm", "property": "optical response and colour of a metal", "method": {"name": "r²SCAN", "program": "dft", "known_error": "In our tests on 21 metals, its reflectance near 633 nm missed the measured one by 4 percentage points in the median, but by 19 to 28 in copper, TiN and AuAl₂, and in an earlier test by 38 in VN."}, "notes": ["The spectrum is that of independent particles, without local fields or spin–orbit coupling. The free electrons' damping isn't calculated, but taken as 0.1 eV. The transitions between bands are smeared by 0.1 eV, and their lifetimes, which would smooth peaks and dips, are left out.", "A reflectance is a flat surface's at normal incidence, and the colour is that of its mirror reflection in daylight. They and ε are means over polarisations. The film is free-standing and has that mean ε, and the sunlight is AM1.5G. The sphere is far smaller than the wavelength, and a value for a range is a mean over photon energy.", "These are the figures of the magnetic order that is given, and can change much with that order. The plasma energy and colour can be far off if the moments are false. r²SCAN misplaces the f levels of La, so the transitions from or to them are unreliable.", "The lowest plasmon is taken as the first energy at which ε₁ rises through zero with an ε₂ under 2, or under 5 if that zero is sharp. The strongest peak of energy loss can lie far higher. Over 8 eV ε₁ often grazes zero, so the plasmon can be many eV wide, and another zero could have counted. Its energy hasn't been tested against measurement."], "caution": "The crystal's structure or ground state is in some doubt; see the notes after the results.", "values": {"unscreened_plasma_energy_of_free_electrons_eV": 2.78, "least_unscreened_plasma_energy_over_polarisations_eV": 2.62, "polarisation_of_plasmon_and_onset": "none, as they are those of the mean ε", "lowest_plasmon_eV": 11.58, "interband_onset_eV": null, "reflectance_percent": {"450 nm": 60, "550 nm": 62, "633 nm": 63, "650 nm": 63}, "permittivity_at_633_nm": {"ε1": -8.8, "ε2": 21}, "interband_ε2": {"0.5 eV": 70, "0.75 eV": 52, "1 eV": 44, "1.25 eV": 34, "1.5 eV": 26, "2 eV": 19, "3 eV": 7.7, "5 eV": 6.8}, "plasmonic_quality_−ε1/ε2_at_633_nm": 0.43, "colour_CIELAB": {"L*": 83, "a*": 1, "b*": 3, "C*": 3}, "sunlight_absorbed_by_an_opaque_piece_percent": 37, "daylight_through_a_10_nm_film_percent": 27, "width_of_hyperbolic_range_eV": 0.0, "absorption_of_a_small_sphere_in_water_um2_per_um3": {"400 to 700 nm": 21, "700 to 1350 nm": 4.8}, "mean_interband_ε2_from_800_to_2500_nm": 43}, "structure": {"cell": {"a": 3.548, "c": 7.841}, "sites": [["La", "1a", 0, 0, 0], ["Sc", "1a", 0, 0, 0.4424], ["Mg", "1b", 0.5, 0.5, 0.6853], ["Zn", "1b", 0.5, 0.5, 0.2716]], "relaxed_in": "r²SCAN", "starting_structure": "a calculated one from the Alexandria database"}, "ground_state": {"method": "r²SCAN", "program": "dft", "energy_above_hull_meV_per_atom": 60, "magnetic_order": "ferromagnetic", "kind_of_order_is_decided_in_this_method": false}, "notes_on_the_results": {"notes": ["The free electrons' plasma energy is 2.78 eV (2.9 across c and 2.6 along c). The mean ε₁ first rises through zero at 0.36 eV, but with an ε₂ of 89 that is too damped to count as a plasmon. The lowest zero that is sharp, or has little loss, is the plasmon at 11.58 eV.", "Up to 8 eV, the mean ε₂ of the transitions between bands has a local peak of 7.9 at 5.8 eV. It is already over 1 at 0.3 eV, the lowest energy that is looked at, so no onset is given. A clear window, in which it stays under 1 just above the plasmon, is looked for only where the plasmon lies under 5 eV.", "At 633 nm, depending on the polarisation, it reflects 61% across c and 68% along c, a contrast of 7 points.", "Between 0.5 and 5 eV, a small sphere of it in water absorbs with its most prominent peak at 3.89 eV, where its cross-section for each volume is 71 μm² per μm³ and ε is −2.1 + 4.8i for the polarisation that absorbs most. The sphere's plasmon needs ε₁ near −3.5 and a small ε₂.", "From 4.85 eV to 5.70 eV, ε₁ is negative for one polarisation and positive for another, and that is the widest of several such stretches. But to count as hyperbolic it has to be larger in size than ε₂ in both, and no such range is 0.05 eV wide. Within that stretch it comes nearest at 5.08 eV, where ε is −1.9 + 7.6i across c and 1.1 + 5.1i along c.", "The remaining notes are on the crystal's structure and ground state.", "The magnetic order is undecided, since a rougher run with opposed spins, which are slight within the atomic spheres, ended near or below parallel spins and wasn't followed up. DFT often gives a metal weak moments that the real one lacks, so this one's may not be real."]}, "run_times": {"this_property": ["r²SCAN single point with independent-particle optics (4 atoms, 2,028 k-points, 1,014-point k-mesh for the optics, 69 bands, k·p interpolation between the k-points, spin-polarised): 2.9 min on 4 vCPUs (AMD EPYC)."]}}